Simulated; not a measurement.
{"formula": "FeRh2IrO8", "space_group": "Cmmm", "property": "relaxed structure and formation energy", "method": {"name": "r²SCAN+U (U = 2.5 eV on Fe)", "program": "our DFT code", "known_error": "On oxides and halides with a U in our tests, it missed measured formation enthalpies by 0.03 eV per atom and volumes by 1% on average. Its competing phases and elements may have used one too. Put on one zero, their energies agreed within 0.13 meV per atom in nine of ten, but about one magnetic run in fifty ended in another state."}, "notes": ["A learned potential took the relaxation's first steps, and DFT finished it. No distortion of lower symmetry was looked for, except any that an order of spins or orbitals brings, so the crystal may be unstable against one.", "The values with spin–orbit coupling rest on a further run, with no atom moved and the spins started along c. All the others leave it out. In our tests on six compounds, our DFT code and VASP differed by 0.01 eV per atom on average in the coupling's effect on the formation energy.", "The hull is built from a list of measured and predicted phases of these elements, in the same method. Most of those were relaxed by a learned potential and then loosely by DFT, which in a few left the potential's cell as it was.", "The energies of the metals with a U, and of O₂, F₂ and Cl₂, each have a shift that is fitted to measured formation enthalpies.", "The states at the Fermi level are averaged over about 0.1 eV.", "A label such as O1 counts that element's sites, in the structure's order.", "The formation energy is relative to Fe's fitted energy, fcc Rh, fcc Ir and O₂'s fitted energy.", "Our list of phases has no other structure of this formula, so none was compared.", "r²SCAN+U can choose the wrong magnetic order, or give one to a crystal that really has none."], "caution": "Some of these results are doubtful; see the notes after them.", "structure": {"cell": {"a": 6.365, "b": 6.375, "c": 6.189}, "sites": [["Fe", "2a", 0, 0, 0], ["Rh", "4l", 0, 0.5, 0.2488], ["Ir", "2d", 0, 0, 0.5], ["O", "4g", 0.3084, 0, 0], ["O", "4h", 0.3014, 0, 0.5], ["O", "8n", 0, 0.1942, 0.2533]], "relaxed_in": "r²SCAN+U (U = 2.5 eV on Fe)", "before_relaxation": {"source": "a calculated one from the Alexandria database", "space_group": "Cmmm", "cell": {"a": 6.452, "b": 6.462, "c": 6.264}, "sites": [["Fe", "2a", 0, 0, 0], ["Rh", "4l", 0, 0.5, 0.2488], ["Ir", "2d", 0, 0, 0.5], ["O", "4g", 0.308, 0, 0], ["O", "4h", 0.3015, 0, 0.5], ["O", "8n", 0, 0.1931, 0.253]]}}, "values": {"formation_energy_eV_per_atom": -1.14, "energy_above_hull_meV_per_atom": 23, "band_gap_eV": 0.0, "states_at_fermi_level_per_eV_per_atom": 0.41, "unenhanced_sommerfeld_coefficient_mJ_per_K2_per_mol_of_atoms": 0.96, "density_g_per_cm3": 7.7, "volume_Å3_per_atom": 10.46, "magnetic_order": "antiferromagnetic", "kind_of_order_is_decided_in_this_method": true, "net_moment_μB_per_formula_unit": 0.0, "formation_energy_with_spin_orbit_eV_per_atom": -1.152, "band_gap_with_spin_orbit_eV": 0.0, "states_at_fermi_level_with_spin_orbit_per_eV_per_atom": 0.4, "dimensions_of_bonding": 3, "is_polar": false, "nearest_neighbours_Å": {"Ir–O": 1.92, "Rh–O": 1.95, "Fe–O": 1.96}, "neighbours": {"Fe": "6 O (2 at 1.96 and 4 at 2.00 Å) [FeO₆ octahedron, angles 77 to 103°]", "Rh": "6 O (2 at 1.95, 2 at 1.96 and 2 at 2.00 Å) [RhO₆ octahedron, angles 77 to 103°]", "Ir": "6 O (2 at 1.92 and 4 at 1.97 Å) [IrO₆ octahedron, angles 78 to 102°]", "O1": "1 Fe at 1.96 Å and 2 Rh at 1.96 Å", "O2": "1 Ir at 1.92 Å and 2 Rh at 2.00 Å", "O3": "1 Rh at 1.95 Å, 1 Ir at 1.97 Å and 1 Fe at 2.00 Å"}, "shortest_distances_of_other_pairs_Å": {"Rh–Rh": 3.08, "Fe–Ir": 3.09, "Fe–Rh": 3.54, "Rh–Ir": 3.54}, "lowest_mixture_of_other_formulas": [{"formula": "Rh2IrO6", "space_group": "P4_2/mnm", "share_of_atoms": 0.75, "formation_energy_eV_per_atom": -1.078, "structure_is_by_analogy": true}, {"formula": "Fe2O3", "space_group": "R-3c", "share_of_atoms": 0.208, "formation_energy_eV_per_atom": -1.703, "structure_is_from": "the Materials Project"}, {"formula": "O2", "share_of_atoms": 0.042}], "energy_above_that_mixture_meV_per_atom": 23}, "notes_on_the_results": {"notes": ["Through its 6 O, Fe shares edges with 2 Ir, and corners with 8 Rh. Through its 6 O, Rh shares edges with 2 Rh, and corners with 4 Fe and 4 Ir. Through its 6 O, Ir shares edges with 2 Fe, and corners with 8 Rh.", "The relaxed crystal is itself among the listed phases, one from Alexandria.", "Occupations of the d shells' natural orbitals, out of 1 for each spin, with U = 2.5 eV on Fe: Fe, majority 1.00, 0.99 × 3, 0.97 and minority 0.28, 0.24, 0.14, 0.11, 0.04.", "The electrons with a U may settle in several states, and this is the lowest that a search found in this cell.", "The crystal comes out as a metal with its U, which suits insulators: a U favours moments, and an order of charges or orbitals that would open a gap can be missed."]}, "run_times": {"relaxation_and_ground_state": ["The learned potential PET-OMat, first guess at the structure, which DFT may not use (12 atoms): 12 s on 4 vCPUs (AMD EPYC).", "Our DFT code, r²SCAN+U single point (12 atoms, 72 k-points, spin-polarised): 32 s on 4 vCPUs (AMD EPYC).", "Our DFT code, r²SCAN+U search for the lowest filling of the orbitals, 3 runs (spin-polarised, light settings): from 16 s (12 atoms, 32 k-points) to 29 s (24 atoms, 16 k-points) on 4 vCPUs (AMD EPYC), summing to 74 s.", "Our DFT code, r²SCAN+U single point, 16 runs: from 11 s (12 atoms, 216 k-points, light settings) to 3.0 min (12 atoms, 216 k-points, spin-polarised, light settings) on 4 vCPUs (AMD EPYC), summing to 11 min.", "Our DFT code, r²SCAN+U single point, 16 runs (spin-polarised): from 8 s (24 atoms, 108 k-points, light settings) to 49 s (24 atoms, 128 k-points, light settings) on 16 vCPUs (AMD EPYC), summing to 5.2 min.", "Our DFT code, r²SCAN+U relaxation, 5 runs (spin-polarised): from 23 s (12 atoms, 300 k-points, 6 steps) to 36 s (12 atoms, 720 k-points, 4 steps) on 16 vCPUs (AMD EPYC), summing to 2.4 min.", "Our DFT code, r²SCAN+U single point with band energies (24 atoms, 392 k-points, bands at 169 k-points, spin-polarised): 50 s on 16 vCPUs (AMD EPYC).", "Our DFT code, r²SCAN+U single point with density of states (24 atoms, 75 k-points, 600-point k-mesh for the density of states, spin-polarised): 34 s on 16 vCPUs (AMD EPYC).", "Our DFT code, r²SCAN+U+SOC single point with density of states (24 atoms, 75 k-points, 600-point k-mesh for the density of states): 6.9 min on 16 vCPUs (AMD EPYC).", "Together these used 5.1 vCPU-hours."]}}